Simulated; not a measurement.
{"material": "amorphous Si₅₂Ca₂₉P₁₁B₈ oxide", "family": "silicate glasses and oxynitrides", "design": {"base": "Si", "second": "B", "second_percent": 8, "third": "Ca", "third_percent": 29, "fourth": "P", "fourth_percent": 11, "nitrogen": 0}, "nominal_atomic_percent": {"B": 2.94, "Ca": 10.64, "O": 63.3, "P": 4.04, "Si": 19.08}, "method": "One cell of this glass, which learned potentials quenched from the melt and DFT then relaxed. One cell's values scatter about the glass's. Springs kept the hot anions from pairing. So fast a quench leaves more disorder than a real glass has, and the composition may really crystallise or unmix. VASP then calculated the cells in r²SCAN+rVV10 at one k-point, without spin. A learned potential proposes how the ions follow a strain or a field, and directions in which it slides are pinned. That can leave one cell's modulus a fifth too high. The moduli are Voigt's averages, an upper bound. Neighbours are counted within 1.32 times the cation's usual distance to its three nearest anions, and their means are over the cations. The mean bond length averages each kind of bond's median. The formation energy is from the elements' crystals and molecules, with no correction. The electrons' responses are plain r²SCAN's. The spectrum is of independent electrons on a finer mesh, with the empty bands raised by HSE06's shift. Tauc's line is fitted where α is 30,000 to 200,000 per cm, and no gap is given where it ends well below the cells' lowest transitions. The index is at 633 nm, from ε∞ in a finite field, with that spectrum's dispersion.", "check_against_measurements": {"summary": "Against measurements on dense films and bulk glasses of oxides and oxynitrides, this method's mean error, and its root-mean-square error in a change, were: density 1% low and 5% (45 cases); Young's modulus 18% low and 21% (29 cases); index 1% high and 3% (34 cases); dielectric constant κ 3% low and 37% (76 cases); Tauc gap 13% low and 23% (31 cases, and 1 with no value). Over amorphous materials of all sorts, they were 1% high and 2% for 50 bond lengths, and 1% high and 13% for 53 coordination numbers. No formation energy or thermal conductivity was compared.", "properties": {"density": {"bar": "met", "least_change_taken_as_resolved": "12%"}, "Young's modulus": {"bar": "missed, with an error in a change of 21% (23% among films), against a bar of 11% and 64% for predicting no change", "least_change_taken_as_resolved": "26%"}, "refractive index": {"bar": "missed, with an error in a change of 4.1% among films, against a bar of 3.5% and 19% for predicting no change", "least_change_taken_as_resolved": "7%"}, "dielectric constant κ": {"bar": "missed, with an error in a change of 37% (45% among films), against a bar of 15% and 90% for predicting no change", "least_change_taken_as_resolved": "45%"}, "Tauc gap": {"bar": "missed, with an error in a change of 23%, against a bar of 9% and 39% for predicting no change", "least_change_taken_as_resolved": "26%"}, "mean bond length": {"bar": "missed, with an error in a change of 2.7% among films, against a bar of 2% and 22% for predicting no change", "least_change_taken_as_resolved": "4%"}, "mean coordination number": {"bar": "missed, with an error in a change of 13% (15% among films), against a bar of 10% and 69% for predicting no change", "least_change_taken_as_resolved": "17%"}}}, "atoms_in_the_cell": {"B": 4, "Ca": 10, "O": 64, "P": 4, "Si": 19}, "density_g_per_cm3": 2.528, "youngs_modulus_gpa": 63.685, "mean_coordination": 4.378, "mean_bond_length_angstrom": 1.849, "formation_energy_ev_per_atom": -2.997, "static_dielectric_constant": 6.049, "refractive_index": 1.556, "tauc_gap_ev": 6.874, "bulk_modulus_gpa": 45.892, "shear_modulus_gpa": 25.098, "electronic_dielectric_constant": 2.389, "hse06_gap_between_levels_at_gamma_ev": 5.857, "failures": [], "structure_from_the_learned_potential": {"cubic_cell_side_angstrom": 11.196, "positions_angstrom": {"B": [[9.217, 3.613, 8.779], [10.69, 7.951, 9.01], [10.272, 5.526, 2.255], [2.358, 8.073, 3.371]], "Ca": [[6.451, 6.929, 6.278], [3.193, 3.788, 8.521], [4.704, 5.686, 2.955], [9.949, 0.564, 8.317], [1.17, 11.118, 3.196], [5.525, 0.956, 9.771], [3.621, 1.615, 1.517], [6.612, 10.16, 6.565], [4.669, 7.81, 8.981], [4.836, 8.747, 1.142]], "O": [[8.396, 8.867, 2.696], [8.274, 10.908, 1.078], [5.973, 5.31, 4.705], [3.277, 7.841, 4.384], [4.794, 10.52, 8.008], [1.025, 4.827, 7.665], [9.837, 11.071, 3.318], [2.679, 7.194, 2.248], [0.578, 7.208, 8.73], [5.23, 1.13, 3.31], [2.074, 3.013, 10.842], [8.282, 4.126, 5.362], [2.27, 10.486, 8.793], [1.791, 5.481, 0.449], [3.152, 3.328, 6.152], [1.378, 8.921, 3.319], [6.845, 8.101, 8.216], [1.859, 7.124, 6.459], [6.106, 4.748, 1.104], [5.729, 2.158, 0.548], [10.055, 3.222, 7.767], [4.059, 4.541, 10.645], [9.588, 4.922, 3.262], [7.935, 3.155, 8.67], [10.527, 9.745, 1.249], [6.477, 4.662, 7.099], [9.436, 7.632, 8.607], [6.031, 7.51, 2.698], [9.716, 2.375, 3.98], [5.283, 2.864, 8.617], [6.955, 2.954, 2.806], [3.041, 1.018, 7.012], [8.191, 9.187, 10.372], [6.108, 10.284, 11.165], [5.15, 6.92, 11.086], [9.679, 4.326, 9.828], [7.638, 0.791, 4.362], [9.794, 0.576, 5.98], [4.857, 10.599, 5.072], [8.198, 3.282, 0.534], [6.106, 2.667, 5.283], [0.997, 2.315, 6.811], [6.065, 10.013, 2.943], [2.11, 1.424, 4.687], [3.397, 3.908, 1.91], [1.332, 1.286, 1.424], [7.814, 0.469, 9.943], [10.837, 3.147, 0.734], [9.755, 5.465, 0.983], [7.112, 8.594, 4.992], [3.667, 10.587, 2.706], [6.382, 5.092, 9.634], [0.76, 7.764, 0.429], [4.482, 7.753, 6.699], [1.495, 10.255, 11.179], [3.494, 0.43, 10.691], [0.085, 1.319, 10.058], [0.247, 6.171, 2.508], [3.535, 9.101, 10.459], [8.521, 10.048, 7.855], [3.043, 6.096, 8.597], [2.672, 9.625, 6.402], [10.834, 9.131, 9.757], [10.878, 4.238, 5.469]], "P": [[4.877, 10.796, 3.601], [2.752, 10.38, 10.274], [2.382, 2.052, 6.016], [7.582, 10.533, 10.911]], "Si": [[6.932, 8.605, 3.415], [5.444, 5.383, 10.932], [2.805, 4.236, 0.472], [3.3, 10.669, 7.466], [6.485, 3.886, 8.546], [1.349, 6.669, 1.421], [9.596, 4.026, 0.235], [1.656, 6.355, 7.873], [9.623, 3.902, 4.496], [9.295, 0.892, 4.541], [6.539, 1.895, 3.935], [6.727, 3.204, 1.193], [8.223, 8.749, 8.725], [0.718, 2.041, 0.131], [6.665, 4.167, 5.54], [0.253, 9.216, 0.053], [0.147, 3.709, 6.908], [9.238, 10.112, 2.135], [3.099, 8.089, 5.993]]}}, "structure_relaxed_by_dft": {"cubic_cell_side_angstrom": 11.177, "positions_angstrom": {"B": [[9.211, 3.591, 8.755], [10.668, 7.934, 8.986], [10.25, 5.53, 2.238], [2.352, 8.075, 3.356]], "Ca": [[6.442, 6.918, 6.274], [3.193, 3.772, 8.507], [4.677, 5.689, 2.954], [9.947, 0.537, 8.304], [1.18, 11.102, 3.2], [5.519, 0.951, 9.758], [3.618, 1.617, 1.534], [6.586, 10.145, 6.561], [4.648, 7.78, 8.98], [4.813, 8.73, 1.147]], "O": [[8.39, 8.846, 2.7], [8.247, 10.894, 1.094], [5.918, 5.302, 4.709], [3.276, 7.845, 4.37], [4.784, 10.505, 8.004], [1.033, 4.798, 7.649], [9.828, 11.052, 3.318], [2.684, 7.202, 2.228], [0.57, 7.19, 8.693], [5.216, 1.117, 3.318], [2.072, 3.006, 10.814], [8.248, 4.148, 5.347], [2.266, 10.492, 8.783], [1.802, 5.484, 0.427], [3.182, 3.328, 6.137], [1.36, 8.911, 3.309], [6.812, 8.076, 8.227], [1.867, 7.086, 6.433], [6.102, 4.74, 1.119], [5.716, 2.152, 0.554], [10.068, 3.176, 7.764], [4.066, 4.527, 10.625], [9.57, 4.918, 3.244], [7.926, 3.135, 8.628], [10.501, 9.731, 1.233], [6.452, 4.658, 7.095], [9.403, 7.612, 8.607], [6.024, 7.489, 2.691], [9.68, 2.376, 3.979], [5.273, 2.848, 8.608], [6.95, 2.94, 2.81], [3.045, 1.021, 6.985], [8.172, 9.171, 10.375], [6.09, 10.265, 11.161], [5.141, 6.91, 11.075], [9.655, 4.324, 9.797], [7.624, 0.771, 4.364], [9.786, 0.576, 5.981], [4.829, 10.563, 5.066], [8.19, 3.271, 0.529], [6.095, 2.653, 5.288], [1.015, 2.306, 6.734], [6.05, 9.99, 2.945], [2.179, 1.433, 4.644], [3.386, 3.907, 1.911], [1.333, 1.292, 1.43], [7.796, 0.468, 9.943], [10.826, 3.162, 0.725], [9.727, 5.477, 0.965], [7.093, 8.582, 4.993], [3.657, 10.556, 2.699], [6.395, 5.069, 9.633], [0.763, 7.761, 0.406], [4.478, 7.75, 6.697], [1.496, 10.25, 11.159], [3.492, 0.44, 10.68], [0.078, 1.31, 10.049], [0.254, 6.167, 2.488], [3.528, 9.097, 10.44], [8.482, 10.028, 7.852], [3.04, 6.075, 8.593], [2.652, 9.603, 6.4], [10.822, 9.129, 9.717], [10.844, 4.246, 5.46]], "P": [[4.862, 10.767, 3.599], [2.75, 10.377, 10.261], [2.414, 2.057, 5.979], [7.561, 10.516, 10.91]], "Si": [[6.923, 8.586, 3.412], [5.448, 5.371, 10.924], [2.804, 4.228, 0.463], [3.29, 10.657, 7.452], [6.478, 3.871, 8.534], [1.353, 6.668, 1.4], [9.579, 4.034, 0.223], [1.654, 6.33, 7.855], [9.591, 3.91, 4.483], [9.282, 0.887, 4.539], [6.529, 1.882, 3.937], [6.723, 3.196, 1.197], [8.19, 8.729, 8.729], [0.716, 2.043, 0.135], [6.633, 4.163, 5.535], [0.252, 9.214, 0.038], [0.151, 3.686, 6.883], [9.225, 10.095, 2.136], [3.094, 8.073, 5.982]]}}, "run_times": ["melt and quench on the learned potential PET-MAD-S 1.6 (with VASP's single points, to correct its pressure), 6 runs (98 to 101 atoms): 6,614 to 8,567 s each on 4 vCPUs (AMD EPYC).", "r²SCAN+rVV10 relaxation in VASP, 6 runs (98 to 101 atoms): 311 to 1,394 s each on 16 vCPUs (AMD EPYC, Intel Xeon).", "r²SCAN response to a field in VASP, 4 runs (98 to 101 atoms): 1,269 to 1,891 s each on 16 vCPUs (AMD EPYC).", "r²SCAN response to a field in VASP (again, by damped steps, as the Born charges had missed their sum rule), 2 runs (98 to 101 atoms): 1,033 to 2,624 s each on 16 vCPUs (AMD EPYC, Intel Xeon).", "r²SCAN+rVV10 force constants in VASP, 4 runs (98 to 101 atoms): 457 to 1,129 s each on 16 vCPUs (AMD EPYC, Intel Xeon).", "r²SCAN+rVV10 elastic constants in VASP, 5 runs (98 to 101 atoms): 676 to 1,458 s each on 16 vCPUs (AMD EPYC).", "HSE06 levels in VASP, 4 runs (98 to 101 atoms): 155 to 291 s each on 16 vCPUs (AMD EPYC, Intel Xeon).", "r²SCAN optical spectrum in VASP, 4 runs (98 to 101 atoms): 636 to 749 s each on 16 vCPUs (AMD EPYC, Intel Xeon).", "r²SCAN+rVV10 elastic constants in VASP, with no result: 778 s on 16 vCPUs (AMD EPYC)."]}